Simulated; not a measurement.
{"formula": "Cr4Rh4Pt5", "space_group": "I4/m", "property": "relaxed structure and formation energy", "method": {"name": "r²SCAN", "program": "dft", "known_error": "On magnetic metals in our tests, it missed measured formation enthalpies by 0.08 eV per atom and volumes by 2% on average. Its competing phases and elements may have used any of our builds. Put on one zero, their energies agreed within 0.13 meV per atom in nine of ten, but about one magnetic run in fifty ended in another state."}, "notes": ["A learned potential took the relaxation's first steps, and DFT finished it. No distortion of lower symmetry was looked for, except any that an order of spins or orbitals brings, so the crystal may be unstable against one.", "The values with spin–orbit coupling rest on a further run, with no atom moved and the spins started along c. All the others leave it out.", "The hull is built from a list of measured and predicted phases of these elements, in the same method. Most of those were relaxed by a learned potential and then loosely by DFT, which in a few left the potential's cell as it was.", "In our tests the cohesive energies of 22 transition metals missed by 0.4 eV per atom on average, and a compound carries its elements' errors in proportion.", "The states at the Fermi level are averaged over about 0.1 eV.", "A label such as Pt1 counts that element's sites, in the structure's order.", "The formation energy is relative to antiferromagnetic bcc Cr, fcc Rh and fcc Pt.", "Our list of phases has no other structure of this formula, so none was compared.", "r²SCAN puts the magnetic metals Cr, Fe and Co too low in energy beside many of their compounds, so one that has been made can seem unstable, most of all where that element is among its competing phases. In our tests, the formation energies of CoSb, Co₂P, Zr₂Co, HfCo₂, FeGe, FeSi and Cr₃Si lay about 0.1 to 0.2 eV per atom above measured ones, but those of Pt's alloys with Cr or Fe (CrPt₃, FePt, FePt₃ and Fe₃Pt) lay about as far below.", "r²SCAN can give a metal moments that are too large, or that the real one lacks, and can choose the wrong order."], "values": {"formation_energy_eV_per_atom": -0.262, "energy_above_hull_meV_per_atom": 54, "cohesive_energy_eV_per_atom": 5.19, "band_gap_eV": 0.0, "states_at_fermi_level_per_eV_per_atom": 0.95, "unenhanced_sommerfeld_coefficient_mJ_per_K2_per_mol_of_atoms": 2.23, "density_g_per_cm3": 14.34, "volume_Å3_per_atom": 14.21, "magnetic_order": "antiferromagnetic", "kind_of_order_is_decided_in_this_method": true, "net_moment_μB_per_formula_unit": 0.0, "formation_energy_with_spin_orbit_eV_per_atom": -0.257, "band_gap_with_spin_orbit_eV": 0.0, "states_at_fermi_level_with_spin_orbit_per_eV_per_atom": 0.93, "dimensions_of_bonding": 3, "is_polar": false, "nearest_neighbours_Å": {"Cr–Pt": 2.63, "Rh–Pt": 2.68}, "neighbours": {"Cr": "6 Pt at 2.63 to 2.76 Å, 4 Rh (1 at 2.69, 2 at 2.70 and 1 at 2.73 Å) and 2 Cr at 2.74 Å [cuboctahedron]", "Rh": "3 Pt (2 at 2.68 and 1 at 2.74 Å), 4 Cr (1 at 2.69, 2 at 2.70 and 1 at 2.73 Å) and 5 Rh (4 at 2.73 and 1 at 2.74 Å) [cuboctahedron]", "Pt1": "4 Cr at 2.72 Å and 8 Pt at 2.75 Å [cuboctahedron]", "Pt2": "5 Cr (1 at 2.63, 2 at 2.68 and 2 at 2.76 Å), 3 Rh (2 at 2.68 and 1 at 2.74 Å) and 4 Pt (2 at 2.75 and 2 at 2.78 Å) [cuboctahedron]"}, "lowest_mixture_of_other_formulas": [{"formula": "CrPt", "space_group": "P4/mmm", "share_of_atoms": 0.462, "formation_energy_eV_per_atom": -0.477, "structure_is_from": "the Materials Project"}, {"formula": "Rh", "share_of_atoms": 0.308}, {"formula": "CrPt2", "space_group": "I4/mmm", "share_of_atoms": 0.231, "formation_energy_eV_per_atom": -0.413, "structure_is_from": "our own calculations"}], "energy_above_that_mixture_meV_per_atom": 54}, "structure": {"cell": {"a": 9.794, "c": 3.851}, "sites": [["Cr", "8h", 0.1521, 0.2323, 0], ["Rh", "8h", 0.0775, 0.6165, 0], ["Pt", "2a", 0, 0, 0], ["Pt", "8h", 0.3045, 0.4537, 0]], "relaxed_in": "r²SCAN", "before_relaxation": {"source": "a calculated one from the Alexandria database", "space_group": "I4/m", "cell": {"a": 9.818, "c": 3.88}, "sites": [["Cr", "8h", 0.145, 0.2349, 0], ["Rh", "8h", 0.0823, 0.6178, 0], ["Pt", "2a", 0, 0, 0], ["Pt", "8h", 0.3051, 0.4502, 0]]}}, "run_times": {"relaxation_and_ground_state": ["The learned potential PET-OMat, first guess at the structure, which DFT may not use (13 atoms): 5 s on 4 vCPUs (AMD EPYC).", "r²SCAN single point, 2 runs (13 atoms, spin-polarised): 36 s (48 k-points) and 59 s (180 k-points, light settings) on 4 vCPUs (Intel Xeon).", "r²SCAN relaxation, 2 runs (spin-polarised, 6 steps): 26 s (13 atoms, 320 k-points) and 40 s (26 atoms, 108 k-points) on 16 vCPUs (Intel Xeon).", "r²SCAN single point, 3 runs (13 atoms, light settings): from 15 s (180 k-points) to 28 s (192 k-points, spin-polarised) on 4 vCPUs (Intel Xeon), summing to 65 s.", "r²SCAN single point, 11 runs (spin-polarised): from 17 s (26 atoms, 90 k-points, light settings) to 61 s (26 atoms, 96 k-points, light settings) on 16 vCPUs, summing to 5.5 min.", "r²SCAN single point with band energies (26 atoms, 252 k-points, bands at 104 k-points, spin-polarised): 57 s on 16 vCPUs (Intel Xeon).", "r²SCAN single point with density of states (26 atoms, 72 k-points, 576-point k-mesh for the density of states, spin-polarised): 45 s on 16 vCPUs (Intel Xeon).", "r²SCAN+SOC single point with density of states (26 atoms, 72 k-points, 576-point k-mesh for the density of states): 4.3 min on 16 vCPUs (Intel Xeon).", "Together these used 3.6 vCPU-hours."]}}